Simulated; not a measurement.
{"formula": "Mn3SnN", "space_group": "Pm-3m", "property": "surface energy and work function", "of": {"face": "(1 1 0)", "termination": "half a plane of Mn, with MnSnN at 1.43 Å beneath it as cut"}, "method": {"name": "r²SCAN on a slab", "program": "dft", "known_error": "In our r²SCAN tests on four faces of Fe and Ni, work functions were 0.25 to 1.0 eV too low, and Fe's mean surface energy matched measurement; other magnets' are untested."}, "notes": ["The slab was started in the crystal's magnetic order, and no other was tried at the face.", "The surface stress is rough: in our test on one face of a metal, it went from 0.8 to 1.9 N/m with the mesh and the thickness.", "The moments are sizes, for each element's outermost atoms, however deep those lie. Each is within a sphere whose radius is about 0.4 of its atom's shortest bond, so a change in that bond at the face changes the value by that alone.", "The cut leaves half of one plane on each side, and a face that ends in a whole plane can have very different values.", "The cut breaks 25.1 Mn–Mn (2.85 to 2.93 Å), 25.1 Mn–Sn (2.85 to 2.93 Å) and 8.4 Mn–N (2.04 Å) bonds per nm², for the two new faces together.", "The slab is bare and stoichiometric. A learned potential (PET-OMat) chose its cut and starting positions, from which r²SCAN relaxed it. A reconstruction may have been missed, and no other thickness was tried.", "The values leave out spin–orbit coupling.", "The remaining notes are on the crystal's structure and ground state.", "A non-collinear magnetic order, of which none was calculated, may be lower.", "r²SCAN can give a metal moments that are too large, or that the real one lacks, and can choose the wrong order.", "r²SCAN's large moments on Mn made several metals' volumes over 5% too large in our tests."], "caution": "The crystal's structure or ground state is in some doubt; see the notes after the results.", "values": {"surface_energy_J_per_m2": 1.18, "work_function_eV": 4.07, "tensile_surface_stress_averaged_over_directions_N_per_m": 1.1, "outer_atoms_move_out_from_slab_middle_A": {"Mn": -0.18}, "moment_within_spheres_of_topmost_atoms_μB": {"Mn": 3.45}, "their_moment_within_spheres_in_the_crystal_μB": {"Mn": 3.17}}, "structure": {"cell": {"a": 4.087}, "sites": [["Mn", "3c", 0, 0.5, 0.5], ["Sn", "1a", 0, 0, 0], ["N", "1b", 0.5, 0.5, 0.5]], "relaxed_in": "r²SCAN", "starting_structure": "a measured one from the Crystallography Open Database", "slab": {"atoms": 40, "thickness_A": 11.4, "surface_cell": {"a": 5.86, "b": 8.17, "gamma": 87.7}}}, "ground_state": {"method": "r²SCAN", "program": "dft", "energy_above_hull_meV_per_atom": 0, "magnetic_order": "antiferromagnetic", "kind_of_order_is_decided_in_this_method": false}, "notes_on_the_results": {"notes": ["Another cut of this face gives 1.27 J/m², as the mean of its two sides.", "The remaining notes are on the crystal's structure and ground state.", "The magnetic order is undecided, since the lowest states are too close to rank with confidence.", "In its magnetic order, a distortion strains the crystal by up to 2.7%, which is averaged out in the structure that is given."]}, "run_times": {"this_property": ["The learned potential PET-OMat, first guess at the structure, which DFT may not use (10 atoms): 13 s on 4 vCPUs (AMD EPYC).", "The learned potential PET-OMat, screening and relaxations of candidate slabs, 3 runs (at most 96 atoms): from 45 s (1 face) to 1.9 min (7 faces) on 16 vCPUs, summing to 3.6 min.", "r²SCAN relaxation in a fixed cell, 5 runs (spin-polarised, cell with vacuum): from 64 s (30 atoms, 49 k-points, 5 steps) to 7.6 min (60 atoms, 28 k-points, 6 steps) on 16 vCPUs (AMD EPYC), summing to 15 min.", "r²SCAN single point, 8 runs (spin-polarised): from 39 s (10 atoms, 1,400 k-points) to 4.7 min (40 atoms, 70 k-points, cell with vacuum) on 16 vCPUs (AMD EPYC), summing to 16 min.", "r²SCAN single point (60 atoms, 60 k-points, spin-polarised, cell with vacuum): 4.4 min on 32 vCPUs (AMD EPYC).", "Together these used 12 vCPU-hours.", "These runs were for 5 cuts of its faces together."]}}